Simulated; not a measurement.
{"formula": "Ag3SnP7", "space_group": "P2_1/m", "property": "Seebeck coefficient against doping and temperature", "of": {"carriers": "electrons"}, "method": {"name": "Boltzmann equation at a constant relaxation time, on HSE06's bands with spin–orbit coupling, as our own script fitted them to its levels and r²SCAN's", "program": "The DFT code and BoltzTraP2 26.3.1", "known_error": "In our tests on 16 doped crystals with gaps under 1 eV in r²SCAN, it missed 66 measured coefficients by 20 μV/K in the median, and nine in ten by under 70. Our checks add no k-points between the lines that a note describes, so a value can occasionally be off by several times what they show, above all where many bands cross near an edge, as in a supercell."}, "notes": ["Each mass is that of one parabolic band with as many electrons and the same conductivity or Seebeck coefficient. Those are of the electrons alone, and count the undoped crystal's own among them.", "The values without an axis are for grains of all orientations side by side. In so low a symmetry the axes are the conductivity's principal ones, which are found anew at each doping and temperature.", "While one sign of carrier conducts, the coefficient depends on how the relaxation time changes with energy, and not on its length. The second set of values has scattering in proportion to the density of states, which in doped crystals missed measurements by more, nearly always falling short, and sometimes had the wrong sign.", "Doping only moves the Fermi level in the static crystal's bands, which is crude at 10²¹ per cm³. Phonon drag and polarons are left out, and whether the crystal can be so doped or so heated isn't calculated."], "caution": "Some of these results are doubtful; see the notes after them.", "structure": {"cell": {"a": 6.387, "b": 11.139, "c": 6.539, "beta": 108.28}, "sites": [["Ag", "2e", 0.0745, 0.25, 0.3252], ["Ag", "4f", 0.3084, 0.6033, 0.684], ["Sn", "2e", 0.6922, 0.25, 0.9569], ["P", "2e", 0.2695, 0.25, 0.7257], ["P", "4f", 0.1664, 0.081, 0.8412], ["P", "4f", 0.1958, 0.5901, 0.2833], ["P", "4f", 0.2788, 0.0888, 0.195]], "relaxed_in": "r²SCAN", "starting_structure": "a measured one from the Crystallography Open Database"}, "values": {"net_doping_per_cm3": [1e+18, 1e+19, 1e+20, 1e+21], "seebeck_coefficient_microvolt_per_K": {"300 K": [-463, -271, -117, -32], "600 K": [-580, -384, -203, -67], "900 K": [-618, -447, -257, -96]}, "seebeck_coefficient_with_scattering_by_density_of_states_microvolt_per_K": {"300 K": [-397, -206, -52, -23], "600 K": [-495, -299, -120, -34], "900 K": [-544, -363, -176, -48]}, "seebeck_coefficient_by_axis_microvolt_per_K": {"best conducting": {"300 K": [-464, -270, -108, -34], "600 K": [-570, -373, -192, -68], "900 K": [-625, -437, -248, -95]}, "second": {"300 K": [-460, -267, -115, -26], "600 K": [-576, -380, -200, -55], "900 K": [-588, -441, -250, -86]}, "third": {"300 K": [-472, -283, -153, -35], "600 K": [-620, -423, -240, -77], "900 K": [-650, -482, -287, -108]}}, "conductivity_over_relaxation_time_1e18_per_ohm_m_s": {"300 K": [0.069, 0.68, 6.1, 39], "600 K": [0.058, 0.57, 5.4, 37], "900 K": [0.05, 0.48, 4.6, 34]}, "conductivity_over_relaxation_time_by_axis_1e18_per_ohm_m_s": {"best conducting": {"300 K": [0.11, 1.1, 9.8, 53], "600 K": [0.089, 0.88, 8.0, 51], "900 K": [0.073, 0.7, 6.6, 48]}, "second": {"300 K": [0.068, 0.66, 5.9, 36], "600 K": [0.055, 0.55, 5.1, 33], "900 K": [0.048, 0.45, 4.3, 30]}, "third": {"300 K": [0.028, 0.27, 2.7, 26], "600 K": [0.029, 0.29, 3.0, 26], "900 K": [0.03, 0.29, 2.9, 25]}}, "undoped_seebeck_coefficient_microvolt_per_K": {"600 K": -208, "900 K": -128}, "undoped_seebeck_coefficient_with_scattering_by_density_of_states_microvolt_per_K": {"600 K": -432, "900 K": -261}, "undoped_seebeck_coefficient_by_axis_microvolt_per_K": {"best conducting": {"600 K": 197, "900 K": 156}, "second": {"600 K": -765, "900 K": -494}, "third": {"600 K": -111, "900 K": -119}}, "undoped_conductivity_over_relaxation_time_1e18_per_ohm_m_s": {"600 K": 0.0002, "900 K": 0.013}, "undoped_conductivity_over_relaxation_time_by_axis_1e18_per_ohm_m_s": {"best conducting": {"600 K": 0.00027, "900 K": 0.017}, "second": {"600 K": 0.00022, "900 K": 0.013}, "third": {"600 K": 0.00011, "900 K": 0.0078}}, "undoped_carriers_of_each_sign_per_cm3": {"600 K": 2100000000000000.0, "900 K": 1.5e+17}, "fermi_level_above_the_conduction_band_bottom_eV": {"300 K": [-0.07, -0.01, 0.09, 0.28], "600 K": [-0.21, -0.09, 0.05, 0.27], "900 K": [-0.38, -0.2, -0.01, 0.26]}, "conductivity_mass_in_electron_masses": {"300 K": [0.41, 0.42, 0.46, 0.73], "600 K": [0.49, 0.49, 0.53, 0.76], "900 K": [0.58, 0.58, 0.61, 0.82]}, "seebeck_mass_in_electron_masses": {"300 K": [0.79, 0.81, 0.94, 1.1], "600 K": [0.98, 0.99, 1.1, 1.1], "900 K": [1.1, 1.1, 1.1, 1.1]}, "highest_power_factor_over_relaxation_time_1e10_W_per_m_K2_s": {"300 K": 9.8, "600 K": 25, "900 K": 39}, "doping_at_that_power_factor_per_cm3": {"300 K": 3e+20, "600 K": 3e+20, "900 K": 4e+20}, "seebeck_coefficient_at_that_power_factor_microvolt_per_K": {"300 K": -80, "600 K": -139, "900 K": -160}, "with_a_coefficient_of_at_least_100_microvolt_per_K": {"highest_power_factor_over_relaxation_time_1e10_W_per_m_K2_s": {"300 K": 9.0}, "doping_at_that_power_factor_per_cm3": {"300 K": 2e+20}, "seebeck_coefficient_at_that_power_factor_microvolt_per_K": {"300 K": -100}}, "gap_of_these_bands_eV": 1.09}, "ground_state": {"method": "r²SCAN", "program": "dft", "energy_above_hull_meV_per_atom": 0, "magnetic_order": "none"}, "notes_on_the_results": {"notes": ["The bands are r²SCAN's, corrected by a fit to HSE06's own levels at 37 k-points. Near the edges the fit misses a point that is left out of it by about 5 meV, on average.", "The bands have a gap of 1.09 eV, against a gap of 0.71 eV in r²SCAN with spin–orbit coupling.", "Within 0.3 eV of their bottom, the conduction bands have minima at a point near k = (0.2, 0, 0.42) (2 valleys), at the zone-boundary point k = (0.5, 0, −0.5) (one valley, 0.11 eV higher) and at a point near k = (0.52, 0, −0.12) (2 valleys, 0.14 eV higher). Here k is in the reciprocal axes of the conventional cell. Valleys with a barrier of under 15 meV between them count as one. Where two bands cross, the interpolation can make the crossing look like a valley.", "The sums count the calculated bands' states within 1.2 eV of the band edges, with BoltzTraP2's limit on the Fermi function's argument (fd._FD_XMAX) set to 60. For the second set, our script finds the mean squared velocity at each energy in bins of 0.005 meV, on up to eight randomly shifted k-meshes.", "BoltzTraP2 interpolated the bands from 1,041 k-points that symmetry leaves distinct, and misses further points near the edges by about 1 meV. The crystal's lattice planes lie up to 11.1 Å apart, so each k-point near a band edge was put on a line of 12 across the zone, at right angles to those planes. As a check, the sums were repeated with lines of half as many, and with a Fourier series that is smoother from one line to the next, each time with other random shifts. That changes the given tables of Seebeck coefficients and conductivities by 5% or less, with a coefficient's size taken as at least 86 μV/K and at most 500.", "The undoped crystal's own electrons and holes change the coefficient by 10 μV/K or more up to 10¹⁸ per cm³ at 900 K, and the second set's often at heavier doping and lower temperature too. Those values hang on the gap, and on giving electrons and holes the same relaxation time.", "The undoped values hang on the gap, and the coefficient above all on the assumption that electrons and holes have the same relaxation time. At 600 K they hold only for a perfect crystal, since a real one's defects can outnumber so few carriers. At 300 K so few carriers cross the gap that they aren't given.", "The highest power factor is sought among the dopings of 10¹⁷ to 10²¹ per cm³ that give the coefficient the carriers' own sign, and leave the Fermi level within 0.5 eV of the gap. At 300 K its coefficient is under 100 μV/K in size, so the carriers' own conduction of heat would leave a poor thermoelectric.", "The remaining notes are on the crystal's structure and ground state.", "At its size, the gap in r²SCAN is typically 20 to 40% too narrow, by our tests, and can be under half the real one."]}, "run_times": {"this_property": ["r²SCAN+SOC single point with band energies, 10 runs (22 atoms, 48 k-points): from 30 s (bands at 7 k-points) to 90 s (bands at 58 k-points) on 16 vCPUs (AMD EPYC), summing to 10 min.", "Gaussian-process model of a hybrid's correction to the bands, 3 runs: 2 s each on 4 vCPUs (AMD EPYC), summing to 6 s.", "HSE06+SOC single point with band energies, 5 runs (22 atoms, 12 k-points, bands at 6 k-points, light settings): 76 to 92 s each on 32 vCPUs (AMD EPYC), summing to 7.1 min.", "r²SCAN+SOC single point with band energies, 9 runs (22 atoms, 48 k-points): from 61 s to 6.0 min (both of those: bands at 68 k-points) on 16 vCPUs (Intel Xeon), summing to 23 min.", "BoltzTraP2, band interpolation and Boltzmann transport, 3 runs (22 atoms, 12 bands): from 10 s (1,041 irreducible k-points) to 11 s (929 irreducible k-points) on 4 vCPUs (AMD EPYC), summing to 31 s.", "BoltzTraP2, band interpolation and search for valleys (22 atoms, 12 bands, 438 irreducible k-points): 3 s on 4 vCPUs (AMD EPYC).", "Together these used 13 vCPU-hours."]}}